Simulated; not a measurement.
{"conductor": "Rh (fcc)", "space_group": "Fm-3m (225)", "shape": "a free-standing (111) film", "atoms_in_the_bare_cut's_repeat": "Rh6", "nominal_thickness_nm_at_r²SCAN's_lattice": 1.32, "series": ["The (111) films of Rh (fcc)", "Conductors' bare films of about 1.15 nm in thickness"], "about": "The ballistic conductance counts the channels that are open along the current, with the atoms at rest. It's the most that this perfect periodic structure could pass, with ideal contacts, and isn't a resistivity: a real line conducts far less once it's longer than a mean free path, and roughness can scatter its surface's states most.", "method": "Plane-wave PAW DFT in VASP, in r²SCAN, PBEsol, RPBE and PBEsol+SOC, at 450 eV, with the datasets Rh_pv, about 15 Å of vacuum and no dipole correction. The structure is r²SCAN's, and in PBEsol and RPBE it's scaled evenly to that method's own bulk volume, without being relaxed again. PBEsol+SOC adds spin–orbit coupling to PBEsol's converged potential, without further self-consistency. The self-consistent run, which gives the work function, has a Gaussian smearing of 0.06 eV, and k-points that span 60 Å or more. In its fixed potential we took the bands and their slopes at 774 k-points in r²SCAN, on a mesh that is 2 times as fine near the Fermi level. Our own script then continued each level linearly across its cell of that mesh, found the chemical potential at 300 K, and averaged the number of open channels over the electrons' energies. The bulk's values are calculated likewise, along the same direction. The nominal thickness is that of a layer that holds the conductor's atoms at the bulk's mean volume for an atom. The excess energy is at 0 K, over as much of the bulk crystal as its atoms make. 1 fΩ m² is 10⁻¹⁵ Ω m², and one quantum is 77.5 µS.", "structure_found_by": "It's a flat cut through the crystal. It keeps r²SCAN's bulk lattice along its plane, in the shortest repeat. PBEsol relaxed all its atoms, both as cut and from a shaken start with no symmetry. The shaken one ended no lower, to within 4 meV, so r²SCAN then relaxed the other. Longer repeats and other packings weren't searched, so it needn't be the lowest form, and a real film might reconstruct or break up. r²SCAN's relaxation has 0.1 eV of smearing, and k-points that span 40 Å or more. With those it also tried a start with parallel moments and one with mixed signs. The cell is 0.011 eV lower with moments, so it was relaxed again with them, and the other methods start from those. Each method's final run also started from larger moments, whose state is taken, with no further relaxation, if it's over 3 meV lower. Another magnetic order may be lower still.", "tests": "Our sums gave free electrons' exact conductance within 1% in one, two and three dimensions, but they can miscount at a node or a small gap, usually upwards, unless the mesh there is very fine. Several metals' bulk conductances are within about 1% of those that a second code, our DFT code, gave by another method, and CoSi's and CuAl2's within 3%. A finer mesh moved most tested bulks' by at most about 1%. In seven films, of Cu, Ru, Mo, NiAl, MoP, CoSi and NbAs, a cutoff of 600 eV, 5 Å more vacuum, denser k-points or a finer mesh for the bands moved r²SCAN's conductance by at most 1.1%, its excess energy by 0.4% and its work function by 0.03 eV (0.7%). ", "lab_check": "The conductance hasn't been checked against measurements. The work functions missed our check, on 24 clean faces of ten elements, in films of 1.5 nm or more, against Derry, Kern and Worth's recommended values (as arXiv:1902.07811 quotes them). On average r²SCAN's were 0.28 eV (5.9%) off, PBEsol's 0.20 eV (4.2%) and RPBE's 0.41 eV (8.7%), mostly too low, where our mark was 5%. Their changes between faces were 38 to 43% off, against a mark of 35%, though about 89% had the right sign.", "doubts": ["Some of these results are doubtful; see the notes after them."], "results": {"r²SCAN": {"ballistic_conductance_along": {"[10-1]": {"in_quanta_of_2e2_over_h_per_nm_of_width": 31.9, "per_area_of_the_cross_section_per_fOhm_m2": 1.87, "the_bulk's_per_fOhm_m2": 2.31, "over_the_bulk's": 0.81, "quanta_with_the_chemical_potential_shifted_by_eV": {"-0.2": 33.4, "-0.1": 32.8, "+0.1": 31.0, "+0.2": 31.2}, "percent_in_the_up_spin": 47, "conductivity_over_the_bulk's_if_all_states_had_one_lifetime": 0.657}, "[1-21]": {"in_quanta_of_2e2_over_h_per_nm_of_width": 31.1, "per_area_of_the_cross_section_per_fOhm_m2": 1.83, "the_bulk's_per_fOhm_m2": 2.31, "over_the_bulk's": 0.792, "quanta_with_the_chemical_potential_shifted_by_eV": {"-0.2": 32.7, "-0.1": 32.1, "+0.1": 30.2, "+0.2": 30.2}, "percent_in_the_up_spin": 47, "conductivity_over_the_bulk's_if_all_states_had_one_lifetime": 0.657}}, "density_of_states_at_the_chemical_potential_per_eV_and_atom_of_the_conductor": 1.23, "the_bulk's_density_of_states": 1.23, "work_function_eV": 5.12, "excess_energy_eV_per_atom": 0.289, "excess_energy_per_nominal_surface_J_m2": 2.21, "moments_in_the_atoms'_spheres_muB": {"least": -0.12, "most": 0.36, "sum": 0.76}}, "PBEsol": {"lengths_scaled_by": 0.9935, "ballistic_conductance_along": {"[10-1]": {"in_quanta_of_2e2_over_h_per_nm_of_width": 32.6, "per_area_of_the_cross_section_per_fOhm_m2": 1.93, "the_bulk's_per_fOhm_m2": 2.33, "over_the_bulk's": 0.828, "quanta_with_the_chemical_potential_shifted_by_eV": {"-0.2": 34.8, "-0.1": 34.3, "+0.1": 30.9, "+0.2": 31.3}, "conductivity_over_the_bulk's_if_all_states_had_one_lifetime": 0.624}, "[1-21]": {"in_quanta_of_2e2_over_h_per_nm_of_width": 31.7, "per_area_of_the_cross_section_per_fOhm_m2": 1.88, "the_bulk's_per_fOhm_m2": 2.32, "over_the_bulk's": 0.808, "quanta_with_the_chemical_potential_shifted_by_eV": {"-0.2": 34.2, "-0.1": 33.5, "+0.1": 29.9, "+0.2": 30.4}, "conductivity_over_the_bulk's_if_all_states_had_one_lifetime": 0.624}}, "density_of_states_at_the_chemical_potential_per_eV_and_atom_of_the_conductor": 1.5, "the_bulk's_density_of_states": 1.24, "work_function_eV": 5.29, "excess_energy_eV_per_atom": 0.311, "excess_energy_per_nominal_surface_J_m2": 2.42, "moments_in_the_atoms'_spheres_muB": "none"}, "RPBE": {"lengths_scaled_by": 1.0128, "ballistic_conductance_along": {"[10-1]": {"in_quanta_of_2e2_over_h_per_nm_of_width": 31.7, "per_area_of_the_cross_section_per_fOhm_m2": 1.84, "the_bulk's_per_fOhm_m2": 2.26, "over_the_bulk's": 0.814, "quanta_with_the_chemical_potential_shifted_by_eV": {"-0.2": 34.0, "-0.1": 33.8, "+0.1": 30.0, "+0.2": 31.0}, "conductivity_over_the_bulk's_if_all_states_had_one_lifetime": 0.616}, "[1-21]": {"in_quanta_of_2e2_over_h_per_nm_of_width": 30.9, "per_area_of_the_cross_section_per_fOhm_m2": 1.79, "the_bulk's_per_fOhm_m2": 2.26, "over_the_bulk's": 0.794, "quanta_with_the_chemical_potential_shifted_by_eV": {"-0.2": 33.4, "-0.1": 33.0, "+0.1": 29.1, "+0.2": 30.0}, "conductivity_over_the_bulk's_if_all_states_had_one_lifetime": 0.616}}, "density_of_states_at_the_chemical_potential_per_eV_and_atom_of_the_conductor": 1.64, "the_bulk's_density_of_states": 1.38, "work_function_eV": 4.96, "excess_energy_eV_per_atom": 0.239, "excess_energy_per_nominal_surface_J_m2": 1.79, "moments_in_the_atoms'_spheres_muB": "none"}, "PBEsol+SOC": {"lengths_scaled_by": 0.9935, "ballistic_conductance_along": {"[10-1]": {"in_quanta_of_2e2_over_h_per_nm_of_width": 31.8, "per_area_of_the_cross_section_per_fOhm_m2": 1.88, "the_bulk's_per_fOhm_m2": 2.28, "over_the_bulk's": 0.825, "quanta_with_the_chemical_potential_shifted_by_eV": {"-0.2": 34.0, "-0.1": 33.8, "+0.1": 30.5, "+0.2": 30.7}, "conductivity_over_the_bulk's_if_all_states_had_one_lifetime": 0.622}, "[1-21]": {"in_quanta_of_2e2_over_h_per_nm_of_width": 31.0, "per_area_of_the_cross_section_per_fOhm_m2": 1.84, "the_bulk's_per_fOhm_m2": 2.28, "over_the_bulk's": 0.807, "quanta_with_the_chemical_potential_shifted_by_eV": {"-0.2": 33.3, "-0.1": 33.1, "+0.1": 29.6, "+0.2": 29.7}, "conductivity_over_the_bulk's_if_all_states_had_one_lifetime": 0.622}}, "density_of_states_at_the_chemical_potential_per_eV_and_atom_of_the_conductor": 1.48, "the_bulk's_density_of_states": 1.24}}, "agreement_on_the_conductance_per_area": {"[10-1]": {"range_across_methods_as_percent_of_their_mean": 5, "it_is": "below the bulk's in every method"}, "[1-21]": {"range_across_methods_as_percent_of_their_mean": 5, "it_is": "below the bulk's in every method"}}, "inside_the_film": {"about": "In r²SCAN. The shares of the conductance along [10-1] weigh each state by its projections on the atoms' spheres, which favour d orbitals.", "layers": 6, "spacings_of_the_top_layers_in_the_bulk_and_here_A": [[2.197, 2.157], [2.197, 2.179], [2.197, 2.213]], "percent_of_the_conductance_by_layer_from_the_top": [["Rh", 18.1], ["Rh", 17.1], ["Rh", 14.9], ["Rh", 14.9], ["Rh", 17.1], ["Rh", 18.1]]}, "structure_in_r²SCAN": {"repeat_A": [[2.6902, 0.0, 0.0], [1.3451, 2.3298, 0.0]], "currents'_directions": {"[10-1]": [1.0, 0.0, 0.0], "[1-21]": [0.0, -1.0, 0.0]}, "atoms_A": [["Rh", 2.69, 1.553, 7.557], ["Rh", 1.345, 0.777, 9.714], ["Rh", 0.0, 0.0, 11.893], ["Rh", 2.69, 1.553, 14.107], ["Rh", 1.345, 0.777, 16.286], ["Rh", 0.0, 0.0, 18.443]], "their_moments_muB": [0.43, 0.22, -0.09, -0.09, 0.22, 0.43]}, "notes_on_the_results": {"doubts": ["It has moments in r²SCAN, unlike the bulk in these runs. r²SCAN tends to overestimate a metal's moments, so they may be too large or spurious.", "The methods differ by over half on the largest moment, which is part of their spread."]}, "run_times": ["r²SCAN relaxation of a bulk crystal, in VASP, 2 runs (1 atoms): 15 to 30 s each on 16 vCPUs (AMD EPYC).", "r²SCAN bands of a bulk crystal, in VASP (1 atoms): 231 s on 16 vCPUs (Intel Xeon).", "PBEsol relaxation of a bulk crystal, in VASP, 2 runs (1 atoms): 5 to 12 s each on 16 vCPUs (AMD EPYC).", "PBEsol bands of a bulk crystal, in VASP (1 atoms): 99 s on 16 vCPUs (AMD EPYC).", "RPBE relaxation of a bulk crystal, in VASP, 2 runs (1 atoms): 14 to 16 s each on 16 vCPUs (AMD EPYC).", "RPBE bands of a bulk crystal, in VASP (1 atoms): 103 s on 16 vCPUs (AMD EPYC).", "PBEsol bands with spin–orbit coupling of a bulk crystal, in VASP (1 atoms): 323 s on 16 vCPUs (AMD EPYC).", "PBEsol relaxation of a film, in VASP, 2 runs (6 atoms): 105 to 282 s each on 16 vCPUs (Intel Xeon).", "r²SCAN relaxation of a film, in VASP, 2 runs (6 atoms): 275 to 307 s each on 16 vCPUs (AMD EPYC).", "r²SCAN single point of a film, in VASP, 3 runs (6 atoms): 263 to 609 s each on 16 vCPUs (AMD EPYC, Intel Xeon).", "r²SCAN bands of a film, in VASP (6 atoms): 4,484 s on 16 vCPUs (AMD EPYC).", "r²SCAN single point of a bulk crystal, in VASP (1 atoms): 71 s on 16 vCPUs (Intel Xeon).", "PBEsol bands of a film, in VASP (6 atoms): 2,109 s on 16 vCPUs (AMD EPYC).", "PBEsol single point of a film, in VASP (6 atoms): 140 s on 16 vCPUs (AMD EPYC).", "PBEsol single point of a bulk crystal, in VASP (1 atoms): 22 s on 16 vCPUs (AMD EPYC).", "RPBE bands of a film, in VASP (6 atoms): 4,219 s on 16 vCPUs (AMD EPYC).", "RPBE single point of a film, in VASP (6 atoms): 138 s on 16 vCPUs (AMD EPYC).", "RPBE single point of a bulk crystal, in VASP (1 atoms): 17 s on 16 vCPUs (AMD EPYC).", "PBEsol bands with spin–orbit coupling of a film, in VASP (6 atoms): 4,571 s on 16 vCPUs (AMD EPYC)."]}